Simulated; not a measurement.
{"formula": "Np2H2BrCl3", "space_group": "Pm", "property": "electric field gradients and quadrupole couplings", "method": {"name": "r²SCAN+rVV10", "program": "dft", "known_error": "In our tests on 74 crystals, none a known magnet or with a U, 83 quadrupole couplings lay typically 10% from the measured ones, but small ones can be far off, and in four salts with nearly degenerate d orbitals Fe's Mössbauer splittings were mostly 1.6 to 3 times too large."}, "notes": ["The gradients are for atoms at rest. Vzz is the tensor's principal value of largest size. A coupling is the size of eQVzz/h, for the isotope's tabulated quadrupole moment Q (Stone, IAEA, INDC(NDS)-0833, 2021). A site's number counts its element's sites in the structure's order.", "Spin–orbit coupling is left out, which can move the gradients at and beside Np. In our tests it moved some heavy elements' by next to nothing, and Bi's in Bi₂Se₃ by over half.", "The gradients are those of the magnetic state, whose order, uneven filling of the orbitals or slight distortion can give a site a gradient or an asymmetry that the structure's symmetry forbids. Where it makes a site's atoms differ, the largest is given. An NQR line leaves out the hyperfine field of that order, which would split it.", "Our tests had no ²H.", "The remaining notes are on the crystal's structure and ground state.", "A partly filled 5f shell has several states in r²SCAN, and a calculation can end in one that is up to 0.1 eV per atom above the lowest, with another gap and another ranking of the magnetic orders. An order of the 5f electrons can distort a crystal far more here than it really does: in our tests it strained a cubic one by 3.5%.", "The ground state's moments on neptunium are the spins alone, without the orbital moments that spin–orbit coupling brings. The real moments on neptunium, and their order, may be quite different, or they may vanish.", "r²SCAN puts the filled 5f levels of neptunium too high and the empty ones too low, so the real gap may be much wider than r²SCAN's, as it was by 1.5 to 2 eV in our tests of three dioxides.", "With spin–orbit coupling a gap in r²SCAN+rVV10 is usually too narrow, so it needn't be nearer the real one than the gap without.", "r²SCAN+rVV10 can choose the wrong magnetic order, or give one to a crystal that really has none."], "caution": "Some of these results are doubtful; see the notes after them.", "structure": {"cell": {"a": 6.772, "b": 3.911, "c": 13.182, "beta": 90}, "sites": [["Np", "1a", 0, 0, 0], ["Np", "1a", 0.0003, 0, 0.4787], ["Np", "1b", 0.5003, 0.5, 0.479], ["Np", "1b", 0.5001, 0.5, 0.9821], ["H", "1a", 0.3325, 0, 0.9886], ["H", "1a", 0.6678, 0, 0.483], ["H", "1b", 0.1678, 0.5, 0.4831], ["H", "1b", 0.8324, 0.5, 0.9941], ["Br", "1a", 0.3334, 0, 0.6294], ["Br", "1b", 0.834, 0.5, 0.6288], ["Cl", "1a", 0.3338, 0, 0.3455], ["Cl", "1a", 0.6571, 0, 0.1241], ["Cl", "1a", 0.6766, 0, 0.8545], ["Cl", "1b", 0.1569, 0.5, 0.859], ["Cl", "1b", 0.1764, 0.5, 0.1285], ["Cl", "1b", 0.8335, 0.5, 0.3448]], "relaxed_in": "r²SCAN+rVV10", "starting_structure": "a calculated one from the Open Quantum Materials Database"}, "values": {"sites": {"Np1": {"Vzz_1e21_V_per_m2": null}, "Np2": {"Vzz_1e21_V_per_m2": null}, "Np3": {"Vzz_1e21_V_per_m2": null}, "Np4": {"Vzz_1e21_V_per_m2": null}, "H1": {"Vzz_1e21_V_per_m2": -0.51, "asymmetry": 0.04, "isotope": "2H", "quadrupole_coupling_size_MHz": 0.035, "highest_NQR_line_MHz": 0.027}, "H2": {"Vzz_1e21_V_per_m2": -0.51, "asymmetry": 0.04, "isotope": "2H", "quadrupole_coupling_size_MHz": 0.035, "highest_NQR_line_MHz": 0.027}, "H3": {"Vzz_1e21_V_per_m2": -0.51, "asymmetry": 0.04, "isotope": "2H", "quadrupole_coupling_size_MHz": 0.035, "highest_NQR_line_MHz": 0.027}, "H4": {"Vzz_1e21_V_per_m2": -0.51, "asymmetry": 0.04, "isotope": "2H", "quadrupole_coupling_size_MHz": 0.035, "highest_NQR_line_MHz": 0.027}, "Br1": {"Vzz_1e21_V_per_m2": 3.6, "asymmetry": 0.07, "isotope": "79Br", "quadrupole_coupling_size_MHz": 26.9, "highest_NQR_line_MHz": 13.5}, "Br2": {"Vzz_1e21_V_per_m2": 3.44, "asymmetry": 0.04, "isotope": "79Br", "quadrupole_coupling_size_MHz": 25.7, "highest_NQR_line_MHz": 12.8}, "Cl1": {"Vzz_1e21_V_per_m2": 0.65, "asymmetry": 0.0, "Vzz_axis": "at 48° to its shortest bond (to Np)", "isotope": "35Cl", "quadrupole_coupling_size_MHz": 1.28, "highest_NQR_line_MHz": 0.641}, "Cl2": {"Vzz_1e21_V_per_m2": -0.43, "asymmetry": 0.91, "Vzz_axis": "at 58° to the line to its nearest atom, an H", "isotope": "35Cl", "quadrupole_coupling_size_MHz": 0.843, "highest_NQR_line_MHz": 0.476}, "Cl3": {"Vzz_1e21_V_per_m2": 0.4, "asymmetry": 0.28, "Vzz_axis": "towards a neighbouring Np", "isotope": "35Cl", "quadrupole_coupling_size_MHz": 0.791, "highest_NQR_line_MHz": 0.401}, "Cl4": {"Vzz_1e21_V_per_m2": -0.4, "asymmetry": 0.66, "Vzz_axis": "at 59° to the line to its nearest atom, an H", "isotope": "35Cl", "quadrupole_coupling_size_MHz": 0.799, "highest_NQR_line_MHz": 0.427}, "Cl5": {"Vzz_1e21_V_per_m2": 0.44, "asymmetry": 0.23, "Vzz_axis": "at 76° to its shortest bond (to Np)", "isotope": "35Cl", "quadrupole_coupling_size_MHz": 0.864, "highest_NQR_line_MHz": 0.436}, "Cl6": {"Vzz_1e21_V_per_m2": 0.71, "asymmetry": 0.1, "Vzz_axis": "along c", "isotope": "35Cl", "quadrupole_coupling_size_MHz": 1.39, "highest_NQR_line_MHz": 0.698}}}, "ground_state": {"method": "r²SCAN+rVV10", "program": "dft", "energy_above_hull_meV_per_atom": 0, "magnetic_order": "ferrimagnetic"}, "notes_on_the_results": {"notes": ["In 10²¹ V/m², Vzz comes out as +27.5 (asymmetry 0.06) at Np1, +22.9 (asymmetry 0.06) at Np2, +22.9 (asymmetry 0.05) at Np3 and +27.9 (asymmetry 0.07) at Np4. That isn't given as a value, since the f shell may be partly filled, and this calculation can't be relied on for which of its orbitals are filled.", "By Löwdin's projections, Cl1's p orbital along the axis of Vzz holds 1.77 electrons, and the two across it 1.78 each on average; Cl5's p orbital along the axis of Vzz holds 1.78 electrons, and the two across it 1.78 each on average; Cl6's p orbital along the axis of Vzz holds 1.78 electrons, and the two across it 1.78 each on average. These counts move charge from anions to cations, so they compare only between sites with like neighbours, and to about 0.03 electron. In our tests an imbalance of under 0.2 electron followed the gradient poorly.", "Where the asymmetry is near 1, Vzz's sign and axis say little.", "The remaining notes are on the crystal's structure and ground state.", "The crystal's relaxation began in space group P3m1 with 8 atoms in the primitive cell, and didn't keep that symmetry.", "Its opposed Np moments are equal, as in an antiferromagnet, and it counts as ferrimagnetic only because no symmetry relates their sites.", "Against the structure on which the magnetic orders were first compared, the lowest one's relaxation shifts atoms by up to 0.12 Å."]}, "run_times": {"this_property": ["r²SCAN+rVV10 single point with electric field gradients (16 atoms, 144 k-points, spin-polarised): 8.2 min on 16 vCPUs (Intel Xeon).", "r²SCAN+rVV10 single point (16 atoms, 144 k-points, spin-polarised): 7.5 min on 16 vCPUs (Intel Xeon).", "Together these used 4.2 vCPU-hours."]}}